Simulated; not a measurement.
{"formula": "(NH4)2TeBr6", "space_group": "Fm-3m", "property": "Bader charges", "method": {"name": "r²SCAN+rVV10, with Bader's analysis of the density", "program": "our DFT code", "known_error": "In our tests on over 100 crystals, our DFT code's and VASP's mean charges of an element differed by 0.01 e in the median, and by about 0.3 e at most, in perchlorates, where our DFT code's match a calculation with all the electrons."}, "notes": ["A Bader charge is not an oxidation state: in a salt it's usually smaller, and in an alloy it also counts how the atoms share the space.", "Our own script averages the atoms' charges, and gives any maximum of the density on a bond between two like atoms of a non-metal or metalloid to those atoms.", "The values leave out spin–orbit coupling."], "caution": "The crystal's structure or ground state is in some doubt; see the notes after the results.", "structure": {"cell": {"a": 10.635}, "sites": [["N", "8c", 0.25, 0.25, 0.25], ["H", "32f", 0.3057, 0.3057, 0.3057], ["Te", "4a", 0, 0, 0], ["Br", "24e", 0.2543, 0, 0]], "relaxed_in": "r²SCAN+rVV10", "starting_structure": "a calculated one from the Open Quantum Materials Database"}, "values": {"mean_charges_e": {"N": -1.13, "H": 0.49, "Te": 1.43, "Br": -0.52}, "mean_basin_volumes_Å3": {"N": 16.5, "H": 3.3, "Te": 19.1, "Br": 37.0}}, "ground_state": {"method": "r²SCAN+rVV10", "program": "our DFT code", "energy_above_hull_meV_per_atom": 0, "magnetic_order": "none"}, "notes_on_the_results": {"notes": ["The remaining notes are on the crystal's structure and ground state.", "In our tests on crystals of molecules, so narrow a gap in r²SCAN+rVV10 was typically 25 to 40% narrower than HSE06's, which may itself be too narrow."]}, "run_times": {"this_property": ["Our DFT code, r²SCAN+rVV10 single point with Bader charges (17 atoms, 5×5×5 k-mesh): 21 s on 4 vCPUs (AMD EPYC)."]}}